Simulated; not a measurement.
{"film": "amorphous In–Mg–Zn oxide (In:Mg:Zn = 3:1:2)", "defect": "one added H", "series": "Added H atoms in amorphous In–Mg–Zn oxide (In:Mg:Zn = 3:1:2), from site to site", "method": "Plane-wave PAW DFT in our DFT code, at the one k-point (¼, ¼, ¼) and at the film's own fixed lattice. r²SCAN found the structures, with the middle of a smooth cutoff at 330 eV in the searches and then at 540 eV. HSE06, DD-PBE0 and HISS are single points at those structures, at 510 eV. DD-PBE0 has 1/ε∞ = 0.265 of exact exchange, by the film's calculated ε∞, and HISS is a double range-separated hybrid. An even number of electrons was relaxed without spin, and then tested for a lower magnetic state in r²SCAN, but in the hybrids only at saddles with a narrow gap. \"HSE06, relaxed\" is no single point, but has each structure converged again in HSE06. At each charge DFT relaxed starting structures about the site, and for a full shell that stayed there a learned potential proposed more. The lowest form at the site was taken, which needn't be the lowest in the cell. Where hops were searched, it then settled, step by step, into any lower minimum that it reaches with its electrons kept, either over less than 0.2 eV or, if that minimum is no hop away, by a way no higher than its lowest hop. Values are for the settled form unless they say otherwise. H was searched throughout one sphere, of radius 3.5 Å about an O, so its forms lie at different places. At +1 it's a hydroxyl. At −1 it was searched as H⁻ on metal, and separately as a hydroxyl beside two electrons that metals trap within 4.2 Å of the H, and a level takes the lower of those in each method unless it says otherwise. That second search mostly began by drawing two metals together as the O between them made way, or by making room for a lone pair on any Sn, Sb or Ge. It had no learned potential, hops or settling, so how fast its form arises is unknown, and charge 0 wasn't started from it. A hop moves an O or H by over 1.5 Å to another site, or changes what an H is bonded to. It keeps any trapped electrons at every minimum and saddle on its way, and in r²SCAN has a barrier back of at least 0.15 eV. Its barrier is r²SCAN's highest saddle over the start, with no zero-point energy or correction for images. Where it has several, those within 0.1 eV of that one were tested too, and some lower ones, as where its prefactor is large. Its rate adds the waiting time over any of them that lengthens the wait by a quarter or more in some method. An untested one may still be the slowest. A rate is along that one way, and counts no time in any minimum but the start. A hop's end may fall further. A single hop may be undone, so these aren't the activation energies of diffusion. Climbing-image nudged elastic bands (NEBs) ran towards the likeliest neighbouring minima. A saddle was sought at each hump, and any that converged was relaxed down both sides, until saddles, or NEBs with no hump, joined the two ends, or a few rounds had run. The lowest hops found are given, with each sort of end in turn. Rates are from harmonic transition-state theory with quantum modes and no thermal expansion, times Skodje and Truhlar's tunnelling factor for a parabolic barrier. A prefactor is one saddle's rate divided by exp(−barrier/kT), so it includes the zero-point energy, which the barrier leaves out. Every method's rate has r²SCAN's prefactor, in which any other mode within 15 cm⁻¹ of zero counts as 15. The modes are the whole cell's, at the lower cutoff. Structures and charges are r²SCAN's. A metal counts as bonded to O and to H within 2.65 and 2.45 Å for In, 2.65 and 2.45 Å for Mg and 2.5 and 2.25 Å for Zn. A bond to O is broken or made if it passes that by 0.15 Å on both sides. Coordinates are in Å from the O, the vacant site, the H or the middle of two H.", "film's_making": "The film is modelled by 6 cubic and periodic cells of 162 atoms, with no surface and no hydrogen of their own. They're fully oxidised (In at +3, Mg at +2, Zn at +2), so no cation dopes them, and they have no carriers. A learned potential cooled each from a melt, at 30 K/ps from 1,900 to 700 K, at no pressure. Its cations began mixed at random, and cells so small can't show whether they would separate. 1 more of this film's cells was dropped for beginning to crystallise. r²SCAN relaxed the cells to zero pressure, though a cube keeps a shear stress, mostly of 1 to 2 GPa, and aged them: it put a vacancy (neutral, and +2) or a proton at each O, or a hydride beside each metal atom, relaxed, undid that and relaxed again, and kept forms that were over 0.04 eV lower with no O–O or metal–metal bond. A wider search can still find lower ones. A sputtered or ALD film isn't made so, and its structure may differ.", "known_errors": "A random sample of defects was repeated, across some tens of amorphous oxides of In or Sn with various other cations. At the same structures, 55 r²SCAN barriers differed in VASP by 0.04 eV (root mean square; 5% of their mean). Against the RPA at the same structures, 227 barriers differed by 14% of their mean in r²SCAN, 8% in HSE06, 7% in DD-PBE0 and 18% in HISS (root mean squares). On average r²SCAN's were 7% lower, and HISS's 7% higher. The following tests are of the same methods in amorphous In–Ga–Zn oxides, and not in this film. At 34 sites r²SCAN's search was repeated with twice the effort and another seed. Of their 50 lowest barriers, 37 stayed within 0.05 eV. The rest moved by a median of 24%, and three several-fold, mostly as the defect began in another form. At the full cutoff and with opposite finite differences, 12 hops' r²SCAN prefactors moved by 0.08 of a decade (root mean square; 20%), but the harmonic approximation itself wasn't tested. Converged again in cells eight times as large, in r²SCAN at the lower cutoff, 61 barriers moved by 0.10 eV (root mean square; 12% of their mean), and most where the defect rearranges the film widely. Nine more had saddles whose filled level lay over r²SCAN's conduction edge or within 0.3 eV of it, and at least four of those ionised. Even with their electrons kept at the defect, the nine fell by 25% on average (17% in HSE06 at those structures), and two by over 75%. ", "lab_check": "Nothing that this method gives for defects in this film has been checked against measurements. Against six measured amorphous oxides with Sn or Mg, HSE06's gaps were on average 31% too narrow, and HISS's and DD-PBE0's 12 and 15% off (root mean squares). What follows is of the same method in oxides of In, Ga and Zn alone. We found no measurement of single hops in a film, or of H⁻'s, so only H⁺'s long-range diffusion was tested. For H⁺ in crystalline In₂O₃, HSE06's diffusivity at 450 °C was 6 times the measured one, within our bar of 30 times, but its activation energy was 44% (0.21 eV) too high, which misses our bar of 25%. In amorphous InGaZnO₄, HSE06's diffusivity (a geometric mean of eight cells) was off from four measured ones by a factor of 12 (from the logarithms' root mean square), within the bar of 30, being about 12 times too low at 100 °C and 19 times too high at 400. Its activation energy was 54% (0.44 eV) over the slope through those four, which misses the bar of 25%, and the other methods' were 46 to 68% over. The search was widened after the first comparison, in which HSE06 had a factor of 14 and 61%. The four are from one study, by way of a later paper's figure, of films rich in H whose ratio we took to be 1:1:1, and don't lie on one line: deuterium's slope up to 200 °C is 0.89 eV, and H's from 300 °C is 1.29. In crystalline ZnO, where we set no bar as measured slopes disagree, HSE06's diffusivity at 300 °C was about 85 times two measured ones, which traps may lower. Models of films' anneals and transistors' drift that were built on like calculations have missed their tests against measurements.", "cell": {"atoms": "In36 Mg12 Zn24 O90", "side_Å": 12.78, "film's_density_g/cm³": 5.93}, "site": "cell 5, site 115, an O that was chosen at random, apart from its cell's others", "charges": [{"charge": "+1", "start": {"hydrogen_is": "a hydroxyl", "hydrogen": [{"nearest_O_Å": 0.968, "next_O_Å": 2.29, "between_those_O_Å": 2.85, "nearest_O's_metals": "In at 2.14 Å (5 O), Mg at 2.15 Å (5 O), In at 2.22 Å (6 O)", "Bader_charge_e": 0.55}]}, "search": "17 relaxations at neighbouring places, 34 NEBs and 46 saddles", "hops": [{"hop": "the proton moves to another O", "saddles_on_the_way": 1, "H_moves_Å": [1.29], "film's_change": {"furthest_move": "Zn by 0.23 Å"}, "saddle": {"its_unstable_mode_moves_most": "H", "hydrogen": [{"nearest_O_Å": 1.216, "next_O_Å": 1.24, "between_those_O_Å": 2.42, "nearest_O's_metals": "In at 2.10 Å (5 O), In at 2.13 Å (6 O), Mg at 2.13 Å (5 O)", "Bader_charge_e": 0.58}], "atoms_within_3.5_Å_of_the_moving_H_xyz": "H 0.00 0.00 0.00; O 0.14 0.35 1.15; O -0.53 -0.30 -1.08; Mg -1.67 -0.62 0.60; In 1.65 -0.42 -1.74; O 2.05 1.31 -0.71; In 0.69 2.36 0.70; O -0.62 -2.15 1.38; Zn -1.63 1.44 -1.71; In 0.61 -0.80 2.84; O 1.85 -2.33 -0.76; O -0.88 2.90 -0.65; O -2.64 0.80 1.70; Zn 0.23 -3.28 0.19; Mg -0.78 -2.08 -2.55", "imaginary_wavenumber_cm⁻¹": 928}, "end": {"hydrogen_is": "a hydroxyl", "hydrogen": [{"nearest_O_Å": 0.995, "next_O_Å": 1.73, "between_those_O_Å": 2.64, "nearest_O's_metals": "Mg at 2.10 Å (5 O), Zn at 2.20 Å (4 O), Mg at 2.31 Å (5 O), In at 2.45 Å (5 O)", "Bader_charge_e": 0.57}]}, "end_over_the_start_eV": {"r²SCAN": 0.15, "HSE06": 0.14, "DD-PBE0": 0.15, "HISS": 0.14, "HSE06, relaxed": 0.14}, "barrier_eV": {"r²SCAN": 0.31, "HSE06": 0.32, "DD-PBE0": 0.33, "HISS": 0.37, "HSE06, relaxed": 0.32}, "barrier's_range_across_methods": {"eV": 0.05, "percent_of_their_mean": 16}, "zero-point_change_eV": -0.11, "rates": {"100 °C": {"prefactor_THz": 240.0, "log10_of_the_rate_per_second": {"r²SCAN": 10.2, "HSE06": 10.0, "DD-PBE0": 9.9, "HISS": 9.4, "HSE06, relaxed": 10.1}, "range_in_decades": 0.7, "H's_rate_over_D's": 3.6}, "250 °C": {"prefactor_THz": 84.0, "log10_of_the_rate_per_second": {"r²SCAN": 10.9, "HSE06": 10.8, "DD-PBE0": 10.7, "HISS": 10.4, "HSE06, relaxed": 10.8}, "range_in_decades": 0.5, "H's_rate_over_D's": 2.7}, "400 °C": {"prefactor_THz": 47.0, "log10_of_the_rate_per_second": {"r²SCAN": 11.3, "HSE06": 11.3, "DD-PBE0": 11.2, "HISS": 10.9, "HSE06, relaxed": 11.3}, "range_in_decades": 0.4, "H's_rate_over_D's": 2.3}}}, {"hop": "the proton moves to another O", "saddles_on_the_way": 4, "at_the_highest": "H turns on its O", "H_moves_Å": [2.68], "film's_change": {"furthest_move": "Mg by 1.15 Å", "move_over_0.5_Å": "1 Mg", "bonds_broken": "1 Mg–O", "bonds_made": "2 Mg–O"}, "saddle": {"its_unstable_mode_moves_most": "H", "hydrogen": [{"nearest_O_Å": 0.975, "next_O_Å": 1.86, "between_those_O_Å": 2.63, "nearest_O's_metals": "In at 2.15 Å (6 O), In at 2.24 Å (5 O), In at 2.39 Å (6 O)", "Bader_charge_e": 0.59}], "atoms_within_3.5_Å_of_the_moving_H_xyz": "H 0.00 0.00 0.00; O 0.36 0.83 0.37; O -1.71 -0.58 -0.42; In -1.41 1.37 -1.14; O -0.01 0.42 -2.47; In -1.40 -1.80 1.19; Mg 1.79 -0.28 -1.85; In 0.76 0.67 2.48; O 2.02 -1.82 -0.57; In 1.50 2.72 0.01; O -0.75 -0.76 2.95; O 2.24 1.74 -1.64; O 0.19 -3.24 1.13; O -0.12 3.14 -1.48", "imaginary_wavenumber_cm⁻¹": 199}, "end": {"hydrogen_is": "a hydroxyl", "hydrogen": [{"nearest_O_Å": 0.972, "next_O_Å": 2.2, "between_those_O_Å": 3.17, "nearest_O's_metals": "In at 2.18 Å (6 O), In at 2.24 Å (5 O), In at 2.32 Å (6 O)", "Bader_charge_e": 0.56}]}, "end_over_the_start_eV": {"r²SCAN": 0.29, "HSE06": 0.28, "DD-PBE0": 0.28, "HISS": 0.29, "HSE06, relaxed": 0.28}, "barrier_eV": {"r²SCAN": 0.44, "HSE06": 0.44, "DD-PBE0": 0.44, "HISS": 0.44, "HSE06, relaxed": 0.44}, "barrier's_range_across_methods": {"eV": 0.01, "percent_of_their_mean": 2}, "zero-point_change_eV": -0.04, "rates": {"100 °C": {"prefactor_THz": 15.0, "log10_of_the_rate_per_second": {"r²SCAN": 7.2, "HSE06": 7.3, "DD-PBE0": 7.2, "HISS": 7.2, "HSE06, relaxed": 7.2}, "range_in_decades": 0.1, "H's_rate_over_D's": 1.2}, "250 °C": {"prefactor_THz": 12.0, "log10_of_the_rate_per_second": {"r²SCAN": 8.8, "HSE06": 8.9, "DD-PBE0": 8.9, "HISS": 8.8, "HSE06, relaxed": 8.8}, "range_in_decades": 0.1, "H's_rate_over_D's": 1.2}, "400 °C": {"prefactor_THz": 11.0, "log10_of_the_rate_per_second": {"r²SCAN": 9.7, "HSE06": 9.8, "DD-PBE0": 9.8, "HISS": 9.7, "HSE06, relaxed": 9.7}, "range_in_decades": 0.1, "H's_rate_over_D's": 1.2}}}, {"hop": "the proton moves to another O", "saddles_on_the_way": 2, "at_the_highest": "H turns on its O", "H_moves_Å": [2.77], "film's_change": {"furthest_move": "O by 0.55 Å", "move_over_0.5_Å": "1 O", "bonds_broken": "1 Mg–O"}, "saddle": {"its_unstable_mode_moves_most": "H", "hydrogen": [{"nearest_O_Å": 0.953, "next_O_Å": 2.2, "between_those_O_Å": 2.81, "nearest_O's_metals": "In at 2.08 Å (5 O), In at 2.16 Å (6 O)", "Bader_charge_e": 0.51}], "atoms_within_3.5_Å_of_the_moving_H_xyz": "H 0.00 0.00 0.00; O 0.68 0.34 0.57; Mg -1.41 -1.15 -0.83; O -2.13 0.40 0.41; O -0.23 -2.32 0.25; O -0.33 -0.69 -2.36; In 1.01 -1.18 1.96; In 1.10 2.22 -0.42; Zn -1.50 1.97 1.48; O 2.32 1.05 -1.78; O -0.52 2.59 -1.76; Zn -2.35 -0.60 2.14; Zn -1.26 1.10 -2.85; O -0.82 -1.69 2.76; O -0.18 3.26 0.87; In 1.82 -0.68 -2.79; O 2.77 1.74 0.97", "imaginary_wavenumber_cm⁻¹": 665}, "end": {"hydrogen_is": "a hydroxyl", "hydrogen": [{"nearest_O_Å": 1.038, "next_O_Å": 1.47, "between_those_O_Å": 2.5, "nearest_O's_metals": "Zn at 2.05 Å (5 O), Zn at 2.07 Å (4 O), In at 2.15 Å (6 O)", "Bader_charge_e": 0.61}]}, "end_over_the_start_eV": {"r²SCAN": 0.07, "HSE06": 0.11, "DD-PBE0": 0.12, "HISS": 0.18, "HSE06, relaxed": 0.12}, "barrier_eV": {"r²SCAN": 0.6, "HSE06": 0.56, "DD-PBE0": 0.56, "HISS": 0.55, "HSE06, relaxed": 0.56}, "barrier's_range_across_methods": {"eV": 0.05, "percent_of_their_mean": 10}, "zero-point_change_eV": -0.02, "rates": {"100 °C": {"prefactor_THz": 53.0, "log10_of_the_rate_per_second": {"r²SCAN": 5.6, "HSE06": 6.2, "DD-PBE0": 6.2, "HISS": 6.3, "HSE06, relaxed": 6.2}, "range_in_decades": 0.7, "H's_rate_over_D's": 1.6}, "250 °C": {"prefactor_THz": 50.0, "log10_of_the_rate_per_second": {"r²SCAN": 7.9, "HSE06": 8.3, "DD-PBE0": 8.3, "HISS": 8.4, "HSE06, relaxed": 8.3}, "range_in_decades": 0.5, "H's_rate_over_D's": 1.5}, "400 °C": {"prefactor_THz": 49.0, "log10_of_the_rate_per_second": {"r²SCAN": 9.2, "HSE06": 9.5, "DD-PBE0": 9.5, "HISS": 9.6, "HSE06, relaxed": 9.5}, "range_in_decades": 0.4, "H's_rate_over_D's": 1.4}}}]}, {"charge": "−1", "start": {"hydrogen_is": "H on metal", "hydrogen": [{"nearest_O_Å": 2.567, "its_metals": "In at 1.88 Å (4 O), In at 2.07 Å (5 O)", "Bader_charge_e": -0.47}]}, "search": "22 relaxations at neighbouring places, 12 NEBs and 20 saddles", "ionising": "It can give electrons to the conduction band, as it becomes a hydroxyl. In r²SCAN the lowest such way found has its top 0.82 eV over the start. That is only an upper bound, and has no rate, since the band lies well over its true edge at this k-point.", "hops": [{"hop": "H moves among the metals", "saddles_on_the_way": 1, "H_moves_Å": [3.15], "film's_change": {"furthest_move": "O by 0.53 Å", "move_over_0.5_Å": "1 O", "bonds_made": "1 Mg–O and 1 Zn–O"}, "saddle": {"its_unstable_mode_moves_most": "H", "hydrogen": [{"nearest_O_Å": 2.427, "its_metals": "In at 1.90 Å (4 O), In at 2.30 Å (4 O)", "Bader_charge_e": -0.44}], "atoms_within_3.5_Å_of_the_moving_H_xyz": "H 0.00 0.00 0.00; In 1.12 0.91 -1.24; In -1.31 -1.24 1.42; O 0.76 2.26 0.45; O 0.01 -0.59 -2.38; O 0.53 -0.70 2.34; O -0.33 -2.63 0.25; Zn 0.68 1.26 2.29; Mg 1.95 -1.87 1.30; Zn -1.38 1.09 -2.51; In -0.34 -2.52 -1.81; O -2.01 2.22 -1.19; In -3.11 1.13 0.21; O -3.14 -0.63 -0.93; O -2.74 0.08 1.98; O 2.18 -2.66 -0.54", "imaginary_wavenumber_cm⁻¹": 145}, "end": {"hydrogen_is": "H on metal", "hydrogen": [{"nearest_O_Å": 2.434, "its_metals": "In at 1.80 Å (5 O), Mg at 2.40 Å (5 O)", "Bader_charge_e": -0.43}]}, "end_over_the_start_eV": {"r²SCAN": 0.18, "HSE06": 0.17, "DD-PBE0": 0.18, "HISS": 0.23, "HSE06, relaxed": 0.17}, "barrier_eV": {"r²SCAN": 0.63, "HSE06": 0.63, "DD-PBE0": 0.64, "HISS": 0.65, "HSE06, relaxed": 0.63}, "barrier's_range_across_methods": {"eV": 0.02, "percent_of_their_mean": 3}, "zero-point_change_eV": -0.03, "rates": {"100 °C": {"prefactor_THz": 28.0, "log10_of_the_rate_per_second": {"r²SCAN": 4.9, "HSE06": 4.9, "DD-PBE0": 4.9, "HISS": 4.7, "HSE06, relaxed": 5.0}, "range_in_decades": 0.3, "H's_rate_over_D's": 1.4}, "250 °C": {"prefactor_THz": 25.0, "log10_of_the_rate_per_second": {"r²SCAN": 7.3, "HSE06": 7.3, "DD-PBE0": 7.3, "HISS": 7.2, "HSE06, relaxed": 7.4}, "range_in_decades": 0.2, "H's_rate_over_D's": 1.3}, "400 °C": {"prefactor_THz": 24.0, "log10_of_the_rate_per_second": {"r²SCAN": 8.7, "HSE06": 8.6, "DD-PBE0": 8.6, "HISS": 8.5, "HSE06, relaxed": 8.7}, "range_in_decades": 0.2, "H's_rate_over_D's": 1.2}}}, {"hop": "H moves among the metals", "saddles_on_the_way": 1, "H_moves_Å": [4.08], "film's_change": {"furthest_move": "O by 0.43 Å", "bonds_made": "1 Mg–O"}, "saddle": {"its_unstable_mode_moves_most": "H", "hydrogen": [{"nearest_O_Å": 2.269, "its_metals": "Zn at 1.75 Å (4 O), In at 1.99 Å (5 O), In at 2.12 Å (4 O)", "Bader_charge_e": -0.45}], "atoms_within_3.5_Å_of_the_moving_H_xyz": "H 0.00 0.00 0.00; Zn -0.78 -1.01 -1.19; In 1.85 -0.66 -0.31; In -0.19 1.32 1.64; O 1.36 -0.20 1.81; O 0.92 -0.31 -2.24; O -2.41 -0.39 -0.46; O -1.02 2.43 0.15; O 0.64 -2.62 -0.93; Mg -2.53 1.53 -0.86; O -2.03 0.62 2.38; O 3.03 1.21 -0.09; In -2.74 -1.16 1.40; In 0.48 1.66 -3.02", "imaginary_wavenumber_cm⁻¹": 29}, "end": {"hydrogen_is": "H on metal", "hydrogen": [{"nearest_O_Å": 2.491, "its_metals": "In at 2.04 Å (4 O), In at 2.09 Å (5 O), Mg at 2.19 Å (4 O)", "Bader_charge_e": -0.54}]}, "end_over_the_start_eV": {"r²SCAN": 0.18, "HSE06": 0.19, "DD-PBE0": 0.2, "HISS": 0.25, "HSE06, relaxed": 0.18}, "barrier_eV": {"r²SCAN": 0.65, "HSE06": 0.73, "DD-PBE0": 0.75, "HISS": 0.87}, "barrier's_range_across_methods": {"eV": 0.22, "percent_of_their_mean": 29}, "zero-point_change_eV": -0.03, "rates": {"100 °C": {"prefactor_THz": 34.0, "log10_of_the_rate_per_second": {"r²SCAN": 4.7, "HSE06": 3.7, "DD-PBE0": 3.4, "HISS": 1.7}, "range_in_decades": 3.0, "H's_rate_over_D's": 1.0}, "250 °C": {"prefactor_THz": 32.0, "log10_of_the_rate_per_second": {"r²SCAN": 7.2, "HSE06": 6.5, "DD-PBE0": 6.3, "HISS": 5.1}, "range_in_decades": 2.1, "H's_rate_over_D's": 1.0}, "400 °C": {"prefactor_THz": 31.0, "log10_of_the_rate_per_second": {"r²SCAN": 8.6, "HSE06": 8.0, "DD-PBE0": 7.9, "HISS": 6.9}, "range_in_decades": 1.7, "H's_rate_over_D's": 1.0}}, "notes": ["At the saddle, a run in relaxed HSE06 failed."]}]}], "note_on_the_runs": "A run of rough relaxations has up to four, with the time of all and the steps of the longest.", "run_times": ["rough r²SCAN relaxations of a search, in our DFT code, 11 runs (163 atoms): 113 to 2,105 s each on 4 vCPUs (AMD EPYC, Intel Xeon).", "rough r²SCAN bands, with their saddles and descents, in our DFT code, 46 runs (163 atoms): 393 to 10,347 s each on 4 vCPUs (AMD EPYC, Intel Xeon).", "r²SCAN saddle search and single point, in our DFT code, 6 runs (163 atoms): 216 to 1,370 s each on 8 vCPUs (AMD EPYC, Intel Xeon).", "single points in HSE06, DD-PBE0, HISS, with the search for lower states, in our DFT code, 10 runs (163 atoms): 40 to 69 s each on one H100.", "HSE06 saddle search and single point, in our DFT code, 4 runs (163 atoms): 31 to 45 s each on one H100.", "r²SCAN relaxation and single point, in our DFT code, 5 runs (163 atoms): 184 to 1,370 s each on 8 vCPUs (AMD EPYC, Intel Xeon).", "HSE06 relaxation and single point, in our DFT code, 5 runs (163 atoms): 22 to 31 s each on one H100.", "the whole cell's rough r²SCAN force constants, by finite differences, in our DFT code, 7 runs (163 atoms): 181 to 231 s each on one H100."]}